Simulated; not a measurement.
{"formula": "Sr2ZrO4", "space_group": "Pbam", "property": "surface energy and band edges", "of": {"face": "(1 1 1)", "termination": "2 O, with SrO at 0.23 Å beneath it as cut"}, "method": {"name": "r²SCAN on a slab, with HSE06 for the band edges that are marked so", "program": "dft", "known_error": "In our tests on ten faces, ionisation energies were on average 0.4 eV off in HSE06 and 0.8 in r²SCAN, and up to 1.1 and 1.7 too low (MgO), and seven faces' affinities 0.3 and 0.4 eV off on average, and up to 0.9 and 1.2; the surface energy is untested."}, "notes": ["The band edges are the crystal's own, and leave out the face's states in the gap.", "The cut breaks 13.5 Sr–O (2.49 to 2.95 Å) and 5.4 Zr–O (2.18 Å) bonds per nm², for the two new faces together.", "The slab is bare and stoichiometric. A learned potential (PET-OMat) chose its cut and starting positions, from which r²SCAN relaxed it, with its middle held. A reconstruction may have been missed.", "The remaining notes are on the crystal's structure and ground state.", "The gap in r²SCAN is typically 20 to 30% too narrow, by our tests."], "caution": "Some of these results are doubtful; see the notes after them.", "structure": {"cell": {"a": 6.052, "b": 10.252, "c": 3.381}, "sites": [["Sr", "4g", 0.0669, 0.3204, 0], ["Zr", "2b", 0, 0, 0.5], ["O", "4g", 0.2146, 0.0458, 0], ["O", "4h", 0.1322, 0.8139, 0.5]], "relaxed_in": "r²SCAN", "starting_structure": "a calculated one from the Open Quantum Materials Database", "slab": {"atoms": 84, "thickness_A": 17.0, "surface_cell": {"a": 6.93, "b": 10.79, "gamma": 81.2}}}, "values": {"surface_energy_J_per_m2": 0.89, "ionisation_energy_eV": 4.57, "electron_affinity_eV": 0.5, "ionisation_energy_hse06_eV": 5.27, "electron_affinity_hse06_eV": 0.16, "gap_at_face_eV": 3.22, "filled_surface_states_above_valence_top_eV": 0.29, "empty_surface_states_below_conduction_bottom_eV": 0.56, "tensile_surface_stress_averaged_over_directions_N_per_m": -0.1, "outer_atoms_move_out_from_slab_middle_A": {"O": {"least": -0.66, "greatest": -0.02}}}, "ground_state": {"method": "r²SCAN", "program": "dft", "energy_above_hull_meV_per_atom": 30, "magnetic_order": "none"}, "notes_on_the_results": {"notes": ["The lowest of the face's empty states lies only 1.06 eV under the vacuum level, and so may reach well outside the face.", "The remaining notes are on the crystal's structure and ground state.", "Another structure of this formula, one built by analogy in space group P4_2/ncm, lies 15 meV per atom below the crystal."]}, "run_times": {"this_property": ["The learned potential PET-OMat, first guess at the structure, which DFT may not use (14 atoms): 9 s on 4 vCPUs (AMD EPYC).", "The learned potential PET-OMat, screening and relaxations of candidate slabs, 3 runs (at most 128 atoms): from 47 s (1 face) to 6.8 min (14 faces) on 16 vCPUs, summing to 8.7 min.", "r²SCAN relaxation in a fixed cell, 6 runs (cell with vacuum): from 20 s (28 atoms, 15 k-points, 7 steps) to 74 s (84 atoms, 6 k-points, 7 steps) on 16 vCPUs (AMD EPYC), summing to 4.3 min.", "r²SCAN single point, 7 runs (cell with vacuum): from 16 s (56 atoms, 4 k-points) to 44 s (42 atoms, 24 k-points) on 16 vCPUs (AMD EPYC), summing to 3.4 min.", "r²SCAN single point, 5 runs: from 10 s (14 atoms, 72 k-points) to 54 s (28 atoms, 24 k-points, cell with vacuum) on 4 vCPUs (AMD EPYC), summing to 1.9 min.", "r²SCAN single point with band energies, 3 runs (cell with vacuum): from 55 s (84 atoms, 6 k-points, bands at 17 k-points) to 2.0 min (84 atoms, 6 k-points, bands at 14 k-points) on 16 vCPUs (AMD EPYC), summing to 4.3 min.", "r²SCAN single point with band energies, 2 runs (14 atoms, bands at 1 k-point): 10 s (30 k-points) and 10 s (32 k-points) on 4 vCPUs (AMD EPYC).", "HSE06 single point with band energies (14 atoms, 30 k-points, bands at 3 k-points): 20 s on 16 vCPUs (AMD EPYC).", "HSE06 single point, 3 runs (cell with vacuum): from 3.2 min (28 atoms, 8 k-points) to 70 min (56 atoms, 4 k-points) on 16 vCPUs (AMD EPYC), summing to 2.3 h.", "Together these used 42 vCPU-hours.", "These runs were for 3 cuts of its faces together."]}}